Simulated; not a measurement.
{"formula": "Ca3Pt8Au", "space_group": "R3m", "property": "Bader charges", "method": {"name": "r²SCAN, with Bader's analysis of the density", "program": "our DFT code", "known_error": "In our tests on over 100 crystals, our DFT code's and VASP's mean charges of an element differed by 0.01 e in the median, and by about 0.3 e at most, in perchlorates, where our DFT code's match a calculation with all the electrons."}, "notes": ["Sites are numbered by element in the order of the structure's list, and are given only where an element's atoms differ by 0.05 e or more.", "A Bader charge is not an oxidation state: in a salt it's usually smaller, and in an alloy it also counts how the atoms share the space.", "Our own script averages the atoms' charges, and gives any maximum of the density on a bond between two like atoms of a non-metal or metalloid to those atoms.", "Electrons between the atoms, as in an electride, count as an atom's unless the density has a maximum there.", "The values leave out spin–orbit coupling."], "values": {"mean_charges_e": {"Ca": 1.44, "Pt": -0.51, "Au": -0.19}, "charges_of_unlike_sites_e": {"Pt1": -0.39, "Pt2": -0.63, "Pt3": -0.54, "Pt4": -0.49}, "mean_basin_volumes_Å3": {"Ca": 12.4, "Pt": 20.0, "Au": 21.2}}, "structure": {"cell": {"a": 5.362, "c": 26.346}, "sites": [["Ca", "3a", 0, 0, 0], ["Ca", "3a", 0, 0, 0.1297], ["Ca", "3a", 0, 0, 0.5122], ["Pt", "3a", 0, 0, 0.3172], ["Pt", "3a", 0, 0, 0.8175], ["Pt", "9b", 0.1673, 0.8327, 0.4006], ["Pt", "9b", 0.1667, 0.8333, 0.9009], ["Au", "3a", 0, 0, 0.6327]], "relaxed_in": "r²SCAN", "starting_structure": "a calculated one from the Alexandria database"}, "ground_state": {"method": "r²SCAN", "program": "our DFT code", "energy_above_hull_meV_per_atom": 3, "magnetic_order": "none"}, "run_times": {"this_property": ["Our DFT code, r²SCAN single point with Bader charges (12 atoms, 500 k-points): 57 s on 4 vCPUs (AMD EPYC)."]}}